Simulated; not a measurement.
{"formula": "Y2Se2S", "space_group": "Cmcm", "property": "shifts of the vibrations at Γ with pressure", "method": {"name": "harmonic modes at Γ, from force constants by perturbation theory in r²SCAN, in cells with 2% less and more volume, with the shape and atoms relaxed", "program": "The DFT code, with our own scripts for the modes and their slopes", "known_error": "In our tests on 14 insulators without moments, half of 62 measured slopes, all under 10 cm⁻¹ per GPa, were met within 0.4, and nine in ten within 1.1."}, "notes": ["A Grüneisen parameter is −d ln ν/d ln V, and a slope is that times the frequency over the bulk modulus, both at zero pressure and 0 K.", "In our tests, two codes' Grüneisen parameters differed by up to 0.15 for lines above 170 cm⁻¹, and mostly by up to 0.4 for those from 90 to 150, and none under 90 was compared. For a line near 90 cm⁻¹ that pressure softens fast, they were −5.9 and −4.4.", "Polar modes are taken at their transverse frequencies."], "values": {"highest_mode_slope_cm-1_per_GPa": 6.5, "highest_mode_gruneisen_parameter": 1.5, "least_gruneisen_parameter_of_modes_from_50_cm-1": 0.9, "modes": [{"frequency_cm-1": 57, "symmetry": "Au", "allowed_in": "neither Raman nor infrared", "gruneisen_parameter": 1.6, "slope_cm-1_per_GPa": 1.3, "kinetic_energy_and_motion": "Y 52%, Se 48%"}, {"frequency_cm-1": 66, "symmetry": "B1u", "allowed_in": "infrared", "gruneisen_parameter": 1.2, "slope_cm-1_per_GPa": 1.1, "kinetic_energy_and_motion": "Se 78%, Y 22%"}, {"frequency_cm-1": 78, "symmetry": "B3g", "allowed_in": "Raman", "gruneisen_parameter": 3.0, "slope_cm-1_per_GPa": 3.1, "kinetic_energy_and_motion": "Se 83%, Y 17%; stretches Y–Se"}, {"frequency_cm-1": 86, "symmetry": "B1g", "allowed_in": "Raman", "gruneisen_parameter": 2.4, "slope_cm-1_per_GPa": 2.8, "kinetic_energy_and_motion": "Y 81%, S 18%"}, {"frequency_cm-1": 95, "symmetry": "B3u", "allowed_in": "infrared", "gruneisen_parameter": 1.8, "slope_cm-1_per_GPa": 2.4, "kinetic_energy_and_motion": "Y 86%"}, {"frequency_cm-1": 96, "symmetry": "B1u", "allowed_in": "infrared", "gruneisen_parameter": 0.9, "slope_cm-1_per_GPa": 1.2, "kinetic_energy_and_motion": "Y 87%"}, {"frequency_cm-1": 113, "symmetry": "B2u", "allowed_in": "infrared", "gruneisen_parameter": 1.2, "slope_cm-1_per_GPa": 1.8, "kinetic_energy_and_motion": "Se 80%, Y 18%"}, {"frequency_cm-1": 117, "symmetry": "Ag", "allowed_in": "Raman", "gruneisen_parameter": 1.7, "slope_cm-1_per_GPa": 2.7, "kinetic_energy_and_motion": "Y 75%"}, {"frequency_cm-1": 118, "symmetry": "B1u", "allowed_in": "infrared", "gruneisen_parameter": 3.1, "slope_cm-1_per_GPa": 4.9, "kinetic_energy_and_motion": "Y 60%, Se 40%; stretches Y–Se"}, {"frequency_cm-1": 132, "symmetry": "Ag", "allowed_in": "Raman", "gruneisen_parameter": 1.0, "slope_cm-1_per_GPa": 1.8, "kinetic_energy_and_motion": "Se 92%"}, {"frequency_cm-1": 136, "symmetry": "B3g", "allowed_in": "Raman", "gruneisen_parameter": 1.3, "slope_cm-1_per_GPa": 2.3, "kinetic_energy_and_motion": "Y 72%, Se 26%"}, {"frequency_cm-1": 138, "symmetry": "B2u", "allowed_in": "infrared", "gruneisen_parameter": 1.4, "slope_cm-1_per_GPa": 2.7, "kinetic_energy_and_motion": "Y 65%, Se 29%"}, {"frequency_cm-1": 148, "symmetry": "B2g", "allowed_in": "Raman", "gruneisen_parameter": 1.9, "slope_cm-1_per_GPa": 3.7, "kinetic_energy_and_motion": "Se 100%; stretches Y–Se"}, {"frequency_cm-1": 149, "symmetry": "B1g", "allowed_in": "Raman", "gruneisen_parameter": 1.9, "slope_cm-1_per_GPa": 3.8, "kinetic_energy_and_motion": "Se 97%; stretches Y–Se"}, {"frequency_cm-1": 151, "symmetry": "Au", "allowed_in": "neither Raman nor infrared", "gruneisen_parameter": 2.1, "slope_cm-1_per_GPa": 4.3, "kinetic_energy_and_motion": "Se 52%, Y 48%; stretches Y–Se"}, {"frequency_cm-1": 160, "symmetry": "B3u", "allowed_in": "infrared", "gruneisen_parameter": 2.3, "slope_cm-1_per_GPa": 5.0, "kinetic_energy_and_motion": "Se 53%, Y 47%; stretches Y–Se"}, {"frequency_cm-1": 176, "symmetry": "B3g", "allowed_in": "Raman", "gruneisen_parameter": 1.83, "slope_cm-1_per_GPa": 4.3, "kinetic_energy_and_motion": "Se 88%; stretches Y–Se"}, {"frequency_cm-1": 180, "symmetry": "Ag", "allowed_in": "Raman", "gruneisen_parameter": 1.64, "slope_cm-1_per_GPa": 4.0, "kinetic_energy_and_motion": "Se 92%; stretches Y–Se"}, {"frequency_cm-1": 188, "symmetry": "B1u", "allowed_in": "infrared", "gruneisen_parameter": 1.6, "slope_cm-1_per_GPa": 4.0, "kinetic_energy_and_motion": "Y 66%, Se 33%; stretches Y–Se"}, {"frequency_cm-1": 198, "symmetry": "B2u", "allowed_in": "infrared", "gruneisen_parameter": 1.28, "slope_cm-1_per_GPa": 3.4, "kinetic_energy_and_motion": "Y 52%, Se 40%; stretches Y–Se"}, {"frequency_cm-1": 213, "symmetry": "B2u", "allowed_in": "infrared", "gruneisen_parameter": 1.19, "slope_cm-1_per_GPa": 3.4, "kinetic_energy_and_motion": "Y 97%"}, {"frequency_cm-1": 216, "symmetry": "B3u", "allowed_in": "infrared", "gruneisen_parameter": 1.08, "slope_cm-1_per_GPa": 3.1, "kinetic_energy_and_motion": "S 81%, Y 18%; stretches Y–S"}, {"frequency_cm-1": 221, "symmetry": "B1g", "allowed_in": "Raman", "gruneisen_parameter": 1.14, "slope_cm-1_per_GPa": 3.4, "kinetic_energy_and_motion": "S 79%, Y 19%; stretches Y–S"}, {"frequency_cm-1": 264, "symmetry": "B2u", "allowed_in": "infrared", "gruneisen_parameter": 1.45, "slope_cm-1_per_GPa": 5.2, "kinetic_energy_and_motion": "S 74%, Y 19%; stretches Y–S"}, {"frequency_cm-1": 271, "symmetry": "Ag", "allowed_in": "Raman", "gruneisen_parameter": 1.15, "slope_cm-1_per_GPa": 4.2, "kinetic_energy_and_motion": "S 85%; stretches Y–S"}, {"frequency_cm-1": 300, "symmetry": "B1u", "allowed_in": "infrared", "gruneisen_parameter": 2.03, "slope_cm-1_per_GPa": 8.2, "kinetic_energy_and_motion": "S 82%, Y 17%; stretches Y–S"}, {"frequency_cm-1": 321, "symmetry": "B3g", "allowed_in": "Raman", "gruneisen_parameter": 1.5, "slope_cm-1_per_GPa": 6.5, "kinetic_energy_and_motion": "S 95%; stretches Y–S"}], "bulk_modulus_GPa": 74, "percent_change_of_axes_for_1_percent_of_volume": {"a": 0.32, "b": 0.34, "c": 0.34}}, "structure": {"cell": {"a": 3.969, "b": 13.076, "c": 9.535}, "sites": [["Y", "4a", 0, 0, 0], ["Y", "4c", 0, 0.2622, 0.25], ["Se", "8f", 0, 0.3521, 0.5669], ["S", "4c", 0, 0.9044, 0.25]], "relaxed_in": "r²SCAN", "starting_structure": "a guess, made by putting other elements into another crystal's structure, and relaxing or resizing it with learned potentials"}, "ground_state": {"method": "r²SCAN", "program": "dft", "energy_above_hull_meV_per_atom": 13, "magnetic_order": "none"}, "notes_on_the_results": {"notes": ["A separate calculation of its harmonic spectrum, by frozen waves, found no imaginary mode at its own wavevectors.", "The remaining notes are on the crystal's structure and ground state.", "At its size, the gap in r²SCAN is typically 20 to 40% too narrow, by our tests, and can be under half the real one."]}, "run_times": {"this_property": ["r²SCAN relaxation in a fixed cell, 6 runs (10 atoms, 160 k-points): from 8 s (1 step) to 18 s (4 steps) on 16 vCPUs (AMD EPYC), summing to 76 s.", "r²SCAN DFPT Γ-point phonons with their ground state, 4 runs (10 atoms): from 20 s (96 k-points) to 98 s (432 k-points) on 16 vCPUs, summing to 4.8 min.", "Together these used 98 vCPU-minutes."]}}